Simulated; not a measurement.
{"series": "Wet etching by H₃PO₄, with 1 further water molecule: Si–OSiH₃, with OH or CH₃ on the centre", "what_changes": "the number of CH₃ groups on the centre", "about": "These values are gathered from the members' own records, and the series may have further members that aren't given here. A pair of members is compared in the methods that have both. The methods disagree on it if two put it in opposite orders, each by more than any stated margin, and it's otherwise too close to tell if one is within that margin. Signs are counted likewise. A percentage is null where the mean size is within the margin. Agreement between methods doesn't show that they're right.", "quantities": [{"quantity": "the free-energy barrier at 25 °C, in kJ/mol, as the largest rise from the separate reactants, their complex or an intermediate", "methods_and_checks": ["Each cluster is a free molecule, whose name gives the bond that breaks after a dash, or as atoms 1 and 2 of its SMILES, and one step's rate isn't a film's etch rate. The functionals' values are def2-TZVPD single points by PySCF 2.15.1, in SMD water unless another continuum is named, on B3LYP-D4's structures, which a learned potential proposed, and with B3LYP-D4's vibrations. Any CCSD(T) is Psi4 1.11's DLPNO, with MP2's correction to the basis limit and ωB97M-V's solvation. The separate reactants are the cluster alone, and the etchant with its waters, each at 1 mol/L but for water, which is pure. Every method's barrier is along the path whose top is the lowest found by ωB97M-V, though it may start from a minimum beside that path, and every method's highest free energy is on that same path, which needn't be the lowest by the other methods. These calculations missed their check against measurements. ωB97M-V's barriers are 13 kJ/mol (17%) off on average for molecules in water, and order 49 of 53 clearly different pairs rightly, but its differences are about as far off as the measured ones are large. Against films' etch rates it's 27 kJ/mol (30%) off for Si, Ge and their compounds, and 44 (54%) too low for metals' oxides. It orders only 24 of 35 clear pairs of films rightly, and wrongly makes nitride faster than silica in dilute HF, and Ge slower than Si in H₂O₂."], "members": [{"member": "Si(OH)₃–OSiH₃", "note": "Associative.", "ωB97M-V": 76.8, "PBE0-D3(BJ)": 71.1, "r²SCAN-D4": 65.1, "LC-ωPBE-D3(BJ)": 72.9, "ωB97M-V in C-PCM": 75.8}, {"member": "Si(CH₃)(OH)₂–OSiH₃", "note": "Associative.", "ωB97M-V": 90.6, "PBE0-D3(BJ)": 90.6, "r²SCAN-D4": 87.9, "LC-ωPBE-D3(BJ)": 91.4, "ωB97M-V in C-PCM": 97.4}], "agreement": {"margin": 4.0, "all methods": {"on_each_member's_sign": {"agree": 2, "disagree": 0}, "on_each_pair's_order": {"agree": 1, "disagree": 0}}, "PBE0-D3(BJ) against ωB97M-V": {"on_each_member's_sign": {"agree": 2, "disagree": 0}, "on_each_pair's_order": {"agree": 1, "disagree": 0}, "mean_difference": -2.85, "mean_absolute_difference_as_percent_of_the_mean_size": 3.4, "mean_absolute_difference_in_changes_between_members_as_percent_of_their_mean_size": 41.3}, "r²SCAN-D4 against ωB97M-V": {"on_each_member's_sign": {"agree": 2, "disagree": 0}, "on_each_pair's_order": {"agree": 1, "disagree": 0}, "mean_difference": -7.2, "mean_absolute_difference_as_percent_of_the_mean_size": 8.6, "mean_absolute_difference_in_changes_between_members_as_percent_of_their_mean_size": 65.2}, "LC-ωPBE-D3(BJ) against ωB97M-V": {"on_each_member's_sign": {"agree": 2, "disagree": 0}, "on_each_pair's_order": {"agree": 1, "disagree": 0}, "mean_difference": -1.55, "mean_absolute_difference_as_percent_of_the_mean_size": 2.8, "mean_absolute_difference_in_changes_between_members_as_percent_of_their_mean_size": 34.1}, "ωB97M-V in C-PCM against ωB97M-V": {"on_each_member's_sign": {"agree": 2, "disagree": 0}, "on_each_pair's_order": {"agree": 1, "disagree": 0}, "mean_difference": 2.9, "mean_absolute_difference_as_percent_of_the_mean_size": 4.7, "mean_absolute_difference_in_changes_between_members_as_percent_of_their_mean_size": 56.5}}}, {"quantity": "the path's highest free energy above the separate reactants at 25 °C, in kJ/mol", "methods_and_checks": ["Each cluster is a free molecule, whose name gives the bond that breaks after a dash, or as atoms 1 and 2 of its SMILES, and one step's rate isn't a film's etch rate. The functionals' values are def2-TZVPD single points by PySCF 2.15.1, in SMD water unless another continuum is named, on B3LYP-D4's structures, which a learned potential proposed, and with B3LYP-D4's vibrations. Any CCSD(T) is Psi4 1.11's DLPNO, with MP2's correction to the basis limit and ωB97M-V's solvation. The separate reactants are the cluster alone, and the etchant with its waters, each at 1 mol/L but for water, which is pure. Every method's barrier is along the path whose top is the lowest found by ωB97M-V, though it may start from a minimum beside that path, and every method's highest free energy is on that same path, which needn't be the lowest by the other methods. These calculations missed their check against measurements. ωB97M-V's barriers are 13 kJ/mol (17%) off on average for molecules in water, and order 49 of 53 clearly different pairs rightly, but its differences are about as far off as the measured ones are large. Against films' etch rates it's 27 kJ/mol (30%) off for Si, Ge and their compounds, and 44 (54%) too low for metals' oxides. It orders only 24 of 35 clear pairs of films rightly, and wrongly makes nitride faster than silica in dilute HF, and Ge slower than Si in H₂O₂."], "members": [{"member": "Si(OH)₃–OSiH₃", "ωB97M-V": 76.8, "PBE0-D3(BJ)": 71.1, "r²SCAN-D4": 65.1, "LC-ωPBE-D3(BJ)": 72.9, "ωB97M-V in C-PCM": 75.8}, {"member": "Si(CH₃)(OH)₂–OSiH₃", "ωB97M-V": 90.6, "PBE0-D3(BJ)": 90.6, "r²SCAN-D4": 87.9, "LC-ωPBE-D3(BJ)": 91.4, "ωB97M-V in C-PCM": 97.4}], "agreement": {"margin": 4.0, "all methods": {"on_each_member's_sign": {"agree": 2, "disagree": 0}, "on_each_pair's_order": {"agree": 1, "disagree": 0}}, "PBE0-D3(BJ) against ωB97M-V": {"on_each_member's_sign": {"agree": 2, "disagree": 0}, "on_each_pair's_order": {"agree": 1, "disagree": 0}, "mean_difference": -2.85, "mean_absolute_difference_as_percent_of_the_mean_size": 3.4, "mean_absolute_difference_in_changes_between_members_as_percent_of_their_mean_size": 41.3}, "r²SCAN-D4 against ωB97M-V": {"on_each_member's_sign": {"agree": 2, "disagree": 0}, "on_each_pair's_order": {"agree": 1, "disagree": 0}, "mean_difference": -7.2, "mean_absolute_difference_as_percent_of_the_mean_size": 8.6, "mean_absolute_difference_in_changes_between_members_as_percent_of_their_mean_size": 65.2}, "LC-ωPBE-D3(BJ) against ωB97M-V": {"on_each_member's_sign": {"agree": 2, "disagree": 0}, "on_each_pair's_order": {"agree": 1, "disagree": 0}, "mean_difference": -1.55, "mean_absolute_difference_as_percent_of_the_mean_size": 2.8, "mean_absolute_difference_in_changes_between_members_as_percent_of_their_mean_size": 34.1}, "ωB97M-V in C-PCM against ωB97M-V": {"on_each_member's_sign": {"agree": 2, "disagree": 0}, "on_each_pair's_order": {"agree": 1, "disagree": 0}, "mean_difference": 2.9, "mean_absolute_difference_as_percent_of_the_mean_size": 4.7, "mean_absolute_difference_in_changes_between_members_as_percent_of_their_mean_size": 56.5}}}, {"quantity": "the free energy of the whole reaction with the neutral reagent, between separate molecules with no explicit water at 25 °C, in kJ/mol", "methods_and_checks": ["Each cluster is a free molecule, whose name gives the bond that breaks after a dash, or as atoms 1 and 2 of its SMILES, and one step's rate isn't a film's etch rate. The functionals' values are def2-TZVPD single points by PySCF 2.15.1, in SMD water unless another continuum is named, on B3LYP-D4's structures, which a learned potential proposed, and with B3LYP-D4's vibrations. Any CCSD(T) is Psi4 1.11's DLPNO, with MP2's correction to the basis limit and ωB97M-V's solvation. The separate reactants are the cluster alone, and the etchant with its waters, each at 1 mol/L but for water, which is pure.", "Against eight measured equilibria, ωB97M-V's net reactions are 28 kJ/mol (109%) too favourable for the four in which HF replaces a borate's OH, and 6 (47%) off on average for the rest."], "members": [{"member": "Si(OH)₃–OSiH₃", "ωB97M-V": 12.1, "PBE0-D3(BJ)": 12.0, "r²SCAN-D4": 12.3, "LC-ωPBE-D3(BJ)": 12.2, "CCSD(T)": 12.9, "ωB97M-V in C-PCM": 11.0}, {"member": "Si(CH₃)(OH)₂–OSiH₃", "ωB97M-V": 5.0, "PBE0-D3(BJ)": 4.6, "r²SCAN-D4": 5.5, "LC-ωPBE-D3(BJ)": 4.6, "CCSD(T)": 5.8, "ωB97M-V in C-PCM": 3.8}], "agreement": {"margin": 4.0, "all methods": {"on_each_member's_sign": {"agree": 1, "disagree": 0, "too_close_to_tell": 1}, "on_each_pair's_order": {"agree": 1, "disagree": 0}}, "PBE0-D3(BJ) against ωB97M-V": {"on_each_member's_sign": {"agree": 2, "disagree": 0}, "on_each_pair's_order": {"agree": 1, "disagree": 0}, "mean_difference": -0.25, "mean_absolute_difference_as_percent_of_the_mean_size": 2.9, "mean_absolute_difference_in_changes_between_members_as_percent_of_their_mean_size": 4.2}, "r²SCAN-D4 against ωB97M-V": {"on_each_member's_sign": {"agree": 2, "disagree": 0}, "on_each_pair's_order": {"agree": 1, "disagree": 0}, "mean_difference": 0.35, "mean_absolute_difference_as_percent_of_the_mean_size": 4.1, "mean_absolute_difference_in_changes_between_members_as_percent_of_their_mean_size": 4.2}, "LC-ωPBE-D3(BJ) against ωB97M-V": {"on_each_member's_sign": {"agree": 2, "disagree": 0}, "on_each_pair's_order": {"agree": 1, "disagree": 0}, "mean_difference": -0.15, "mean_absolute_difference_as_percent_of_the_mean_size": 2.9, "mean_absolute_difference_in_changes_between_members_as_percent_of_their_mean_size": 7.0}, "CCSD(T) against ωB97M-V": {"on_each_member's_sign": {"agree": 2, "disagree": 0}, "on_each_pair's_order": {"agree": 1, "disagree": 0}, "mean_difference": 0.8, "mean_absolute_difference_as_percent_of_the_mean_size": 9.4, "mean_absolute_difference_in_changes_between_members_as_percent_of_their_mean_size": 0.0}, "ωB97M-V in C-PCM against ωB97M-V": {"on_each_member's_sign": {"agree": 1, "disagree": 0, "too_close_to_tell": 1}, "on_each_pair's_order": {"agree": 1, "disagree": 0}, "mean_difference": -1.15, "mean_absolute_difference_as_percent_of_the_mean_size": 13.5, "mean_absolute_difference_in_changes_between_members_as_percent_of_their_mean_size": 1.4}}}]}